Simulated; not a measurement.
{"formula": "Zn(N3)2", "space_group": "P2_1/c", "property": "Bader charges", "method": {"name": "r²SCAN+rVV10, with Bader's analysis of the density", "program": "our DFT code", "known_error": "In our tests on over 100 crystals, our DFT code's and VASP's mean charges of an element differed by 0.01 e in the median, and by about 0.3 e at most, in perchlorates, where our DFT code's match a calculation with all the electrons."}, "notes": ["Sites are numbered by element in the order of the structure's list, and are given only where an element's atoms differ by 0.05 e or more.", "A Bader charge is not an oxidation state: in a salt it's usually smaller, and in an alloy it also counts how the atoms share the space.", "Our own script averages the atoms' charges, and gives any maximum of the density on a bond between two like atoms of a non-metal or metalloid to those atoms.", "The remaining notes are on the crystal's structure and ground state.", "r²SCAN makes azides too stable beside N₂. So an azide can seem stable though the real one would release energy by giving off N₂.", "The gap in r²SCAN+rVV10 is typically 20 to 30% too narrow, by our tests."], "values": {"mean_charges_e": {"Zn": 1.3, "N": -0.22}, "charges_of_unlike_sites_e": {"N1": -0.5, "N2": 0.05, "N3": -0.18, "N4": 0.0, "N5": -0.5, "N6": -0.18}, "mean_basin_volumes_Å3": {"Zn": 10.8, "N": 13.7}}, "structure": {"cell": {"a": 3.434, "b": 16.054, "c": 7.274, "beta": 111.31}, "sites": [["Zn", "4e", 0.0559, 0.0847, 0.1026], ["N", "4e", 0.1604, 0.5378, 0.6741], ["N", "4e", 0.1965, 0.74, 0.6392], ["N", "4e", 0.2962, 0.7016, 0.2325], ["N", "4e", 0.3633, 0.0961, 0.5355], ["N", "4e", 0.3938, 0.6386, 0.3318], ["N", "4e", 0.4065, 0.5677, 0.8234]], "relaxed_in": "r²SCAN+rVV10", "starting_structure": "a calculated one from the Materials Project"}, "ground_state": {"method": "r²SCAN+rVV10", "program": "our DFT code", "energy_above_hull_meV_per_atom": 405, "magnetic_order": "none"}, "run_times": {"this_property": ["Our DFT code, r²SCAN+rVV10 single point with Bader charges (28 atoms, 120 k-points): 33 s on 16 vCPUs (AMD EPYC)."]}}